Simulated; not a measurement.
{"film": "amorphous In–Ga–Zn oxide (In:Ga:Zn = 5:1:6)", "defect": "one H in an oxygen vacancy", "method": "Plane-wave PAW DFT in VASP 6.6.1, with the potentials In_d, Ga_d_GW, Zn, O and H, at 450 eV, in a periodic amorphous cell of about 72 metal atoms, made self-consistent at the one k-point (¼, ¼, ¼). Each run begins with a rough one in PBEsol, which in a charged cell gives a BRMIX warning, as it starts from neutral atoms. Every run is a single point at a structure that r²SCAN relaxed in our DFT code, in a cell that a learned potential had quenched. A defect's structure is a minimum from a search about one site. It needn't be the lowest there, nor its charge the stable one. The cell has one defect for about 100 O, and a uniform background cancels any charge. Its O are matched to the perfect film's by the least movement, which also names any vacant site, and a distance from the defect is from the nearest of that site and its H. r²SCAN and LAK are meta-GGAs, and HSE06 is a screened hybrid. A hyperfine coupling, as ESR or ENDOR sees it, is between the cell's one unpaired electron and a nucleus, with the atoms at rest, scalar relativity and no spin–orbit coupling. It has an isotropic (Fermi contact) part and a dipolar one, and its principal values include both. The core's polarisation is included for O, and left out for the metals. The nuclear g-factors are 5.586 for ¹H, −0.758 for ¹⁷O, 1.231 for ¹¹⁵In, 1.344 for ⁶⁹Ga and 0.350 for ⁶⁷Zn, from PySCF's table. An atom's spin is that within its own sphere, so the atoms' spins add up to less than one, and H's small sphere holds only about 37% of a neutral H atom's. The spread is the share of the atoms over which the spin lies, by the participation ratio of their spins' sizes. The pattern's standard deviation is that in field of all the ESR lines together, resolved splittings included, from the couplings of all the cell's In, Ga and H, taken as those isotopes, over all directions, at a g of 2 and in a much greater field. It isn't one line's width, and where one nucleus gives most of it, ESR may see separate lines. In, Ga and Zn count as bonded to O within 2.65, 2.35 and 2.5 Å, and to H within 2.45, 2.2 and 2.25, and H to O within 1.3.", "film's_making": "The film is modelled by 7 cubic, periodic and stoichiometric cells of 162 atoms, with no surface and no hydrogen of their own. A learned potential cooled each from a melt, at 10 K/ps from 1,900 to 700 K, at no pressure. 1 more of this film's cells was dropped for beginning to crystallise. r²SCAN relaxed the cells to zero pressure, though a cube keeps a shear stress of about 1 GPa, and aged them: it put a vacancy (neutral, and +2) or a proton at each O, or a hydride beside each metal atom, relaxed, undid that and relaxed again, and kept any form that was over 0.04 eV lower with no O–O or metal–metal bond. A wider search can still find lower ones. A sputtered or ALD film isn't made so, and its structure may differ.", "known_errors": "Such a form is almost never the stable one, and many sites have none. Of about 2,100, 99% lay over the mean of the two neighbouring charges in HSE06, and a neutral H atom by 1.7 to 3.2 eV. In eight small radicals in r²SCAN, each element's largest principal values were on average within 3% of those of PySCF with all electrons. In another, whose spin lies in a p orbital of O, r²SCAN's isotropic part there was 50% too large, and HSE06's 4%. At a Zn with spin in its d shell, the core's term that is left out can exceed the isotropic coupling. In six defects' cells in r²SCAN, four k-points moved the largest isotropic coupling by at most 3%, though in three the gap closed, so a larger cell, which wasn't tried, might not hold the electron so. LAK's and HSE06's values are at r²SCAN's structure, and would differ at their own. No second code has repeated a film.", "lab_check": "Against the largest principal values at ten nuclei, of interstitial Zn in ZnSe, H in CaF₂, muonium in MgO and the radicals ZnH, GaO and InO, HSE06's median miss was 5%, with eight within 30%, which passes our bars of 15% and three quarters. r²SCAN's was 5%, and LAK's 6%. But the only Ga and In among them, in GaO and InO, were 46 and 68% too small in HSE06, 30 and 44% in r²SCAN, and 10 and 12% in LAK. We found no measured coupling of a vacancy, or in a film.", "series": "Hyperfine couplings: single H atoms in oxygen vacancies in amorphous In–Ga–Zn oxide (In:Ga:Zn = 5:1:6)", "cell": {"name": "cell 6, site 120", "atoms_with_no_defect": "In30 Ga6 Zn36 O90", "side_Å": 12.75, "film's_density_g/cm³": 6.14}, "charge": "0", "hydrogen_is": "H on metal", "metals_about_the_vacant_site_in_the_perfect_film": "In2Zn2", "atoms_within_4_Å_of_the_defect_or_described_below,_by_their_numbers_in_this_cell,_xyz_in_Å": "the vacant site: 0.47 -0.12 0.10; H 161: 0.00 0.00 0.00; In 10: 1.67 0.01 1.14; Zn 42: -1.63 0.16 0.88; In 4: 0.38 0.18 -1.97; O 86: 1.03 -2.73 0.10; O 96: -1.04 -1.19 2.19; O 87: -1.34 1.77 -1.55; O 147: 1.63 2.02 -1.57; O 110: -1.08 -1.55 -2.33; O 100: 2.40 -0.50 -2.28; Zn 67: -0.61 -2.83 1.09; O 77: 1.11 1.24 2.80; O 108: -3.06 -0.41 -0.30; O 152: -1.94 1.87 1.70; O 90: 2.11 -1.54 2.47; Zn 55: -0.20 2.54 2.33; Zn 70: -2.52 -2.16 -0.99; Zn 37: 0.40 -2.03 3.35; O 85: -0.14 3.73 0.76; In 23: 3.58 1.30 -1.63; In 0: -1.90 3.32 -0.17; Zn 53: 2.76 -3.03 1.27; In 12: 1.48 3.43 -3.05", "about_this_form": ["In r²SCAN this form's highest filled level lies over the conduction edge or within 0.3 eV of it, so in a larger cell the band may take its electrons."], "electrons": "one more than O²⁻, OH⁻, H⁻ and H₂ need", "spin's_spread": {"r²SCAN": 0.027, "LAK": 0.026, "HSE06": 0.022}, "atom_with_the_most_spin_in_its_sphere": {"r²SCAN": "In 10", "LAK": "In 10", "HSE06": "In 10"}, "nuclei,_which_are_any_H_and_the_atoms_with_the_most_spin_or_contact_density": [{"nucleus": "¹H of atom 161", "neighbours_(and_how_many_O_each_metal_has)": "Zn at 1.86 Å (3 O), In at 2.02 Å (5 O), In at 2.02 Å (2 O); nearest O at 2.70 and 2.71 Å", "spin_in_s,_p_and_d": {"r²SCAN": "0.034 0.001 0.000", "LAK": "0.032 0.001 0.000", "HSE06": "0.032 0.001 0.000"}, "isotropic_coupling_MHz": {"r²SCAN": 135, "LAK": 126, "HSE06": 126}, "principal_values_MHz": {"r²SCAN": [131, 133, 142], "LAK": [121, 123, 133], "HSE06": [121, 123, 134]}}, {"nucleus": "¹¹⁵In of atom 10", "neighbours": "O at 2.09 and 2.14 Å; H at 2.02 Å; nearest metal Zn at 3.24 Å", "from_the_defect_Å": 1.59, "in_the_perfect_film": "O at 2.09, 2.11, 2.16, 2.17, 2.31 and 2.40 Å; nearest metal Zn at 2.90 Å", "moved_from_there_Å": 2.07, "spin_in_s,_p_and_d": {"r²SCAN": "0.219 0.087 -0.005", "LAK": "0.232 0.091 -0.009", "HSE06": "0.258 0.084 0.000"}, "isotropic_coupling_MHz": {"r²SCAN": 7193, "LAK": 7740, "HSE06": 7521}, "principal_values_MHz": {"r²SCAN": [7103, 7107, 7368], "LAK": [7640, 7644, 7936], "HSE06": [7428, 7432, 7703]}}, {"nucleus": "¹⁷O of atom 90", "neighbours_(and_how_many_O_each_metal_has)": "Zn at 1.99 Å (4 O), Zn at 2.00 Å (5 O), Zn at 2.02 Å (5 O), In at 2.09 Å (2 O)", "from_the_defect_Å": 3.21, "in_the_perfect_film": "Zn at 1.93 Å (4 O), Zn at 2.02 Å (4 O), Zn at 2.05 Å (5 O), In at 2.16 Å (6 O)", "moved_from_there_Å": 0.61, "spin_in_s,_p_and_d": {"r²SCAN": "0.005 0.059 0.000", "LAK": "0.005 0.061 0.000", "HSE06": "0.006 0.060 0.000"}, "isotropic_coupling_MHz": {"r²SCAN": -48.1, "LAK": -48.8, "HSE06": -51.9}, "principal_values_MHz": {"r²SCAN": [-36.3, -36.6, -71.5], "LAK": [-37.4, -37.7, -71.4], "HSE06": [-39.5, -39.8, -76.3]}}, {"nucleus": "¹⁷O of atom 77", "neighbours_(and_how_many_O_each_metal_has)": "Zn at 1.91 Å (4 O), Zn at 2.06 Å (4 O), Zn at 2.07 Å (4 O), In at 2.14 Å (2 O)", "from_the_defect_Å": 3.1, "in_the_perfect_film": "Zn at 1.90 Å (4 O), Zn at 1.90 Å (4 O), Zn at 2.00 Å (4 O), Zn at 2.05 Å (4 O)", "moved_from_there_Å": 0.36, "spin_in_s,_p_and_d": {"r²SCAN": "0.005 0.052 0.000", "LAK": "0.005 0.056 0.000", "HSE06": "0.006 0.053 0.000"}, "isotropic_coupling_MHz": {"r²SCAN": -48.6, "LAK": -48.6, "HSE06": -50.4}, "principal_values_MHz": {"r²SCAN": [-38.0, -38.2, -69.6], "LAK": [-38.2, -38.4, -69.2], "HSE06": [-39.3, -39.5, -72.4]}}, {"nucleus": "⁶⁷Zn of atom 42", "neighbours": "O at 1.92, 1.94 and 1.97 Å; H at 1.86 Å; nearest metal Zn at 2.95 Å", "from_the_defect_Å": 1.86, "in_the_perfect_film": "O at 1.96, 1.96, 2.00 and 2.12 Å; nearest metal Zn at 2.74 Å", "moved_from_there_Å": 0.17, "spin_in_s,_p_and_d": {"r²SCAN": "0.006 0.011 0.006", "LAK": "0.005 0.010 0.005", "HSE06": "0.006 0.011 0.004"}, "isotropic_coupling_MHz": {"r²SCAN": 24.3, "LAK": 22.4, "HSE06": 25.0}, "principal_values_MHz": {"r²SCAN": [21.6, 22.1, 29.4], "LAK": [19.7, 20.1, 27.4], "HSE06": [22.4, 22.8, 29.8]}}, {"nucleus": "¹¹⁵In of atom 4", "neighbours": "O at 2.10, 2.15, 2.27, 2.29 and 2.38 Å; H at 2.02 Å; nearest metal In at 3.31 Å", "from_the_defect_Å": 2.02, "in_the_perfect_film": "O at 2.05, 2.07, 2.24, 2.25, 2.34 and 2.40 Å; nearest metal In at 3.18 Å", "moved_from_there_Å": 0.23, "spin_in_s,_p_and_d": {"r²SCAN": "0.001 0.003 0.002", "LAK": "0.001 0.003 0.002", "HSE06": "0.002 0.003 0.002"}, "isotropic_coupling_MHz": {"r²SCAN": 45.1, "LAK": 32.4, "HSE06": 50.1}, "principal_values_MHz": {"r²SCAN": [39.1, 39.9, 56.2], "LAK": [26.7, 27.8, 42.7], "HSE06": [44.1, 44.5, 61.7]}}, {"nucleus": "¹¹⁵In of atom 12", "neighbours": "O at 2.04, 2.08, 2.12, 2.25 and 2.25 Å; nearest metal Zn at 3.03 Å", "from_the_defect_Å": 4.82, "in_the_perfect_film": "O at 2.03, 2.06, 2.12, 2.24 and 2.25 Å; nearest metal Zn at 2.98 Å", "moved_from_there_Å": 0.09, "spin_in_s,_p_and_d": {"r²SCAN": "0.003 0.002 0.000", "LAK": "0.003 0.002 0.000", "HSE06": "0.003 0.002 0.000"}, "isotropic_coupling_MHz": {"r²SCAN": 83.0, "LAK": 76.4, "HSE06": 69.2}, "principal_values_MHz": {"r²SCAN": [81.1, 81.1, 86.9], "LAK": [74.1, 74.1, 81.1], "HSE06": [67.4, 67.4, 72.8]}}], "ESR_pattern's_standard_deviation_mT": {"whole": {"r²SCAN": 738.2, "LAK": 794.4, "HSE06": 771.9}, "without_the_nucleus_that_adds_most": {"r²SCAN": 11.5, "LAK": 9.8, "HSE06": 9.9}}, "run_times": ["r²SCAN single point with spin, and hyperfine couplings, in VASP (162 atoms): 2,981 s on 16 vCPUs (AMD EPYC).", "LAK single point with spin, and hyperfine couplings, in VASP (162 atoms): 2,634 s on 16 vCPUs (AMD EPYC).", "HSE06 single point with spin, and hyperfine couplings, in VASP (162 atoms): 3,132 s on 32 vCPUs (Intel Xeon)."]}